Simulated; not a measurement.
{"material": "amorphous Zr₇₂Mo₂₈", "family": "amorphous metals", "design": {"base": "Zr", "second": "Mo", "second_percent": 28, "third": null, "third_percent": 0, "fourth": null, "fourth_percent": 0}, "nominal_atomic_percent": {"Mo": 28.0, "Zr": 72.0}, "method": "The learned potential PET-MAD-S 1.6 cooled 6 melts of about 100 atoms (starting temperature 1800 to 2000 K) at 14 to 16 K/ps, with its pressure corrected to DFT's, to 45% of their starting temperature, and then to 300 K in a few ps. r²SCAN then relaxed each glass's atoms and volume at 0 K. So fast a quench leaves more disorder than a real glass has, and the composition may really crystallise or unmix. VASP then calculated the cells in r²SCAN at one k-point, without spin. A cell counts as relaxed if no force is over 0.15 eV/Å. For the moduli, our DFT code relaxed the atoms of each cell further, to a tolerance of 0.01 eV/Å, in r²SCAN at one k-point, at VASP's volume and with spin treated as in VASP. In the cells that gave moduli, atoms moved by up to 0.24 Å, so some of the moduli are of a slightly different structure from the other values'. Our DFT code then relaxed the atoms again under each of six strains, at ±1%. A cell gives no moduli if an atom then moves by over 0.15 Å. The cells that stay elastic may be stiffer than the others. One k-point is coarse for a metal, so a finer mesh could move the moduli either way. The moduli are Voigt's averages, an upper bound. Neighbours are counted within the mean of their solid-angle shells, and their means are over the atoms. The mean bond length averages each kind of bond's median. The formation energy is from the elements' crystals and molecules, whose runs had their own cutoff and k-meshes, with no correction.", "check_against_measurements": {"summary": "Against measurements on amorphous metals, this method's mean error, and its root-mean-square error in a change, were: density 3% high and 9% (31 cases); Young's modulus 9% low and 17% (58 cases, and 2 with no value). Over amorphous materials of all sorts, they were 1% high and 2% for 50 bond lengths, and 1% high and 13% for 53 coordination numbers. No formation energy or thermal conductivity was compared. Magnetisations were compared almost only for alloys rich in Fe, Co and Ni. The spins start parallel, so a dilute alloy can keep a moment here and really be no ferromagnet, as Co₄₅Y₅₅ did, with 0.12 T. Moduli for which DFT relaxed the atoms under strain, as here, weren't compared with measurements. In those that were, a learned potential proposed how the atoms shift, which relaxes them less fully, and so gives stiffer values. So this record's method is probably further below measured moduli, on average, than that comparison shows.", "properties": {"density": {"bar": "missed, with an error in a change of 9%, against a bar of 5.5% and 80% for predicting no change", "least_change_taken_as_resolved": "10%"}, "Young's modulus": {"bar": "unchecked", "least_change_taken_as_resolved": "22%"}}}, "density_g_per_cm3": {"mean": 7.301, "standard_error": 0.006, "cells": 6}, "youngs_modulus_gpa": {"mean": 61.855, "standard_error": 2.456, "cells": 4}, "mean_coordination": {"mean": 12.613, "standard_error": 0.042, "cells": 6}, "mean_bond_length_angstrom": {"mean": 3.126, "standard_error": 0.004, "cells": 6}, "formation_energy_ev_per_atom": {"mean": 0.132, "standard_error": 0.006, "cells": 6}, "reuss_lower_bound_on_youngs_modulus_gpa": 59.287, "neighbours": {"Mo": {"Mo": {"number": 2.345, "median_distance_angstrom": 2.791}, "Zr": {"number": 9.208, "median_distance_angstrom": 3.026}}, "Zr": {"Mo": {"number": 3.581, "median_distance_angstrom": 3.026}, "Zr": {"number": 9.444, "median_distance_angstrom": 3.234}}}, "notes_on_the_results": {"remarks": ["Cell 2 gave no elastic constants. An atom moved by over 0.15 Å under a strain of 1%, which doesn't count as elastic.", "Cell 3 gave no elastic constants. An atom moved by over 0.15 Å under a strain of 1%, which doesn't count as elastic."]}, "run_times": ["tight r²SCAN relaxation in our DFT code, 6 runs (100 atoms): 70 to 127 s each on 16 vCPUs (AMD EPYC, Intel Xeon).", "r²SCAN relaxations in our DFT code at a strain of each sign, 26 runs (100 atoms): 79 to 268 s each on 16 vCPUs (AMD EPYC, Intel Xeon)."]}